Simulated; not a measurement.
{"formula": "CaTiSb", "space_group": "P4/nmm", "property": "altermagnetism and spin splitting", "method": {"name": "r²SCAN", "program": "dft", "known_error": "Its classing of a given order agreed with a second analysis for all 137 antiferromagnets in our tests, so it is as sure as the calculated order and structure."}, "notes": ["In the calculated order, spins are opposed in half of the Ti–Ti pairs at 3.04 Å and in all at 4.30 Å. The real crystal's pattern can be another.", "The values leave out spin–orbit coupling.", "The remaining notes are on the crystal's structure and ground state.", "r²SCAN can give a metal moments that are too large, or that the real one lacks, and can choose the wrong order."], "caution": "The crystal's structure or ground state is in some doubt; see the notes after the results.", "values": {"is_altermagnet": false, "largest_spin_moment_within_a_sphere_μB": 1.11}, "structure": {"origin_choice": 2, "cell": {"a": 4.3, "c": 8.066}, "sites": [["Ca", "2c", 0.25, 0.25, 0.3402], ["Ti", "2a", 0.75, 0.25, 0], ["Sb", "2c", 0.25, 0.25, 0.7573]], "relaxed_in": "r²SCAN", "starting_structure": "a calculated one from the Alexandria database"}, "ground_state": {"method": "r²SCAN", "program": "dft", "energy_above_hull_meV_per_atom": 63, "magnetic_order": "antiferromagnetic"}, "notes_on_the_results": {"notes": ["It isn't an altermagnet, since a translation takes one spin's atoms to the other's, which makes the two spins' bands the same at every k-point. None of the orders that were searched is one.", "The remaining notes are on the crystal's structure and ground state.", "The ground state's bands, in r²SCAN, touch or overlap only slightly, and that functional can close a real gap."]}}